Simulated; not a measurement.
{"formula": "BaLaInO4", "space_group": "Pca2_1", "property": "effective masses", "method": {"name": "r²SCAN without spin–orbit coupling or phonons, as the bare bands' conductivity masses, averaged over each edge's carriers at 300 K", "program": "The DFT code and BoltzTraP2 26.3.1", "known_error": "In our tests against HSE06 with spin–orbit coupling, r²SCAN's mean masses were 8% off for the electrons of 12 semiconductors and 13% off for the holes of nine, which were mostly too light."}, "notes": ["A carrier's mass is the harmonic mean over directions.", "The distance to the next band is the least at one k-point, among the states within 0.1 eV of the edge.", "Values are capped at 50 mₑ. A heavier mass is only rough, and the interpolation's noise can make it far too light.", "The remaining notes are on the crystal's structure and ground state.", "The gap in r²SCAN is typically 20 to 30% too narrow, by our tests."], "values": {"electron_mass_mₑ": 0.5, "electron_masses_by_direction_mₑ": {"along b": 0.41, "along c": 0.45, "along a": 0.73}, "electron_density_of_states_mass_mₑ": 0.5, "effective_density_of_conduction_states_at_300_K_per_cm3": 8.9e+18, "conduction_bottom_at": "Γ", "distance_to_the_next_conduction_band_eV": 0.36, "hole_mass_mₑ": 1.3, "hole_masses_by_direction_mₑ": {"along b": 0.8, "along c": 1.0, "along a": "over 50"}, "hole_density_of_states_mass_mₑ": 2.6, "effective_density_of_valence_states_at_300_K_per_cm3": 1.1e+20, "valence_top_at": "Γ", "distance_to_the_next_valence_band_eV": 0.0}, "structure": {"cell": {"a": 13.064, "b": 5.972, "c": 5.887}, "sites": [["Ba", "4a", 0.1461, 0.2316, 0], ["La", "4a", 0.1442, 0.6944, 0.4846], ["In", "4a", -0.0015, 0.2435, 0.4948], ["O", "4a", 0.0128, 0.4742, 0.7697], ["O", "4a", 0.0305, 0.9531, 0.6971], ["O", "4a", 0.164, 0.3048, 0.4589], ["O", "4a", 0.1759, 0.7519, 0.0818]], "relaxed_in": "r²SCAN", "starting_structure": "a calculated one from the Materials Project"}, "ground_state": {"method": "r²SCAN", "program": "dft", "energy_above_hull_meV_per_atom": 35, "magnetic_order": "none"}, "notes_on_the_results": {"notes": ["Holes, whose edge lies at Γ: 0.80 mₑ along b, 1.04 along c and 55 along a, with a harmonic mean of 1.35. Their density-of-states mass, with all bands and valleys, is 2.61 mₑ. At the edge's own wavevector, the next band lies 0.02 eV lower. Among the states within 0.1 eV of the edge, that vertical distance falls to zero.", "The remaining notes are on the crystal's structure and ground state.", "The crystal lies 35 meV per atom above another structure of this formula, one built by analogy with a form of BaNdInO₄, in space group P2_1/c."]}, "run_times": {"this_property": ["r²SCAN single point with band energies, 6 runs (28 atoms, 24 k-points): from 12 s (bands at 26 k-points) to 3.0 min (bands at 320 k-points) on 16 vCPUs, summing to 7.4 min.", "r²SCAN single point with band energies (28 atoms, 24 k-points, bands at 1 k-point): 30 s on 4 vCPUs (Intel Xeon).", "BoltzTraP2, band interpolation and Boltzmann transport (28 atoms, 11 bands, 253 irreducible k-points): 10 s on 4 vCPUs (Intel Xeon).", "Together these used 2.0 vCPU-hours."]}}